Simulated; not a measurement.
{"formula": "Sc12Ni6Sn", "space_group": "Im-3", "property": "plasma frequency and Fermi velocity", "method": {"name": "r²SCAN", "program": "The DFT code and BoltzTraP2 26.3.1", "known_error": "In our tests on 28 metals, its plasma frequencies missed the measured ones by 13% in the median and were mostly too high, most of all in the magnets Fe and FeSn, at 1.7 and 2.6 times the measured."}, "notes": ["BoltzTraP2 interpolated the bands from 249 irreducible k-points. The sums over the Fermi surface are at 300 K, without spin–orbit coupling. The plasma frequency is Drude's, unscreened. All electrons are taken to have one mean free path λ, which isn't calculated. Correlations that make electrons heavier are left out.", "These are the figures of the magnetic order that is given, and can change much with that order."], "caution": "The crystal's structure or ground state is in some doubt; see the notes after the results.", "values": {"plasma_frequency_eV": 1.74, "rms_fermi_velocity_1e5_m_per_s": 1.45, "resistivity_times_mean_free_path_1e-16_ohm_m2": 27.6, "spin_polarisation_of_current_percent": 14}, "structure": {"cell": {"a": 9.019}, "sites": [["Sc", "24g", 0, 0.1895, 0.2996], ["Ni", "12e", 0.1299, 0, 0.5], ["Sn", "2a", 0, 0, 0]], "relaxed_in": "r²SCAN", "starting_structure": "a calculated one from the Alexandria database"}, "ground_state": {"method": "r²SCAN", "program": "dft", "energy_above_hull_meV_per_atom": 10, "magnetic_order": "ferromagnetic", "kind_of_order_is_decided_in_this_method": false}, "notes_on_the_results": {"notes": ["The mean plasma frequency is 1.31 eV for the majority spin and 1.14 eV for the minority spin, which add in squares. In these sums the two spins have 0.32 and 0.75 states per eV and atom, with root-mean-square velocities of 2.00 and 1.13 × 10⁵ m/s. With one relaxation time, the current's spin polarisation is 14%, in favour of the majority spin.", "The remaining notes are on the crystal's structure and ground state.", "The magnetic order is undecided, since the lowest states are too close to rank with confidence. DFT often gives a metal weak moments that the real one lacks, so this one's may not be real."]}, "run_times": {"this_property": ["r²SCAN single point with band energies, 7 runs (19 atoms, 256 k-points, spin-polarised): from 25 s (bands at 18 k-points) to 2.2 min (bands at 320 k-points) on 16 vCPUs, summing to 9.7 min.", "BoltzTraP2, band interpolation and Boltzmann transport, 4 runs (19 atoms): from 5 s (20 bands, 45 irreducible k-points) to 10 s (20 bands, 98 irreducible k-points) on 4 vCPUs (Intel Xeon), summing to 31 s.", "Together these used 2.6 vCPU-hours."]}}